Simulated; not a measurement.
{"material": "amorphous SiO₂/largely crystalline HfO₂ with an oxide layer of 50% C and 50% Sr", "family": "dipole layers between amorphous silica and largely crystalline hafnia", "design": {"dopant": "C", "codopant": "Sr", "share": 50}, "added_cations_1e14_per_cm2": {"C": 3.63, "Sr": 3.63}, "method": "Learned potentials made this structure. NEP89 quenched the two films, and PET-MAD relaxed them, and then, with every mass set to 25 u, melted the middle of the stack at 5000 K, held it at 3200 K for 4.5 ps, cooled it to 1400 K in 9 ps and then to 100 K, and relaxed it. r²SCAN at 500 eV (PAW, Γ point, dipole correction) then relaxed it for up to 12 steps, towards 0.12 eV/Å. Atoms tagged 0 stayed where the potentials put them, and those tagged 2 moved as one body. The undoped stacks' and crystalline oxides' values were calculated beforehand in the DFT code, with the same PAW files. A threshold shift is the vacuum step of a blank, which is the same stack with a layer of HfO₂, less this stack's. In trials with C alone, no chain of bonds joined the silica to the hafnia in 12 of 16 cells. The shift of such a cell is that of two separate faces with the oxide between them, and not of a bonded gate stack. About half of the carbon was free CO₂.", "check_against_measurements": "This method missed its check: for six elements, differences between mean shifts were 0.32 V off, where 0.25 was allowed and predicting no change gives 0.44. That supports a large change's direction, and not its size. The other quantities are unchecked. No measured shift was compared for C. Measured with Sr alone, in other stacks: the most negative of five caps of unknown dose (Kirsch et al., Applied Physics Letters, 2008), whose shifts were 0.25 to 0.6 V in size (Sivasubramani et al., VLSI Symposium 2007).", "limits": "There is no silicon channel, gate metal or fixed charge, and the layer was put at the interface by hand. The potentials have no explicit long-range electrostatics. PET-MAD's energies favour large dipoles more than r²SCAN's do, so it probably exaggerates differences between layers. The slab's free faces can set its gap. The melt's height is fixed by an assumed volume for each oxide, which the added thickness mostly repeats.", "note": "This is one small glass. Its step scatters from glass to glass by 0.6 to 1.2 V, depending on the layer, so only the mean of many is a prediction. A state's shares are as the DFT code divides it among the atoms, and another division would give other shares.", "zero_of_the_shifts": "The blank only adds HfO₂ to HfO₂, which should shift nothing, yet its vacuum step lies 0.26 ± 0.05 V from that of the stack with no layer, for an unknown cause. So the zero of these shifts is unsure by about that much, and those from the blank were mostly more negative than the measured ones.", "threshold_shift_of_all_cells_V": {"mean": -0.908, "standard_error": 0.102, "cells": 125, "mean_from_the_stack_with_no_layer": -0.639}, "r2SCAN": {"vacuum_step_hafnia_less_silica_eV": -0.623, "slab_gap_eV": 3.773, "highest_filled_state_shares": {"Si": 0.0, "O": 0.96, "Hf": 0.03, "Sr": 0.01, "C": 0.01}, "lowest_empty_state_shares": {"Si": 0.0, "O": 0.42, "Hf": 0.58, "Sr": 0.0, "C": 0.0}, "threshold_shift_V": -1.229, "largest_force_left_eV_per_angstrom": 0.101, "dopants": {"C": {"effective_coordination_number": 2.66, "oxygen_bond_angstrom": 1.249, "share_of_its_oxygens_on_Si": 0.18, "share_of_its_oxygens_on_Hf": 0.36}, "Sr": {"effective_coordination_number": 5.21, "oxygen_bond_angstrom": 2.514, "share_of_its_oxygens_on_Si": 0.22, "share_of_its_oxygens_on_Hf": 0.61}}, "Si_O_Si_bridges": 46, "oxygens_on_one_Si": 4, "O_O_bonds": 0}, "structure_from_the_learned_potentials": {"cell_angstrom": [10.5, 10.5, 30.0], "elements": "Si Si Si O O O O O Si O O O O O O O O O Si O Si O O O Si O O O O O Si O Si O O Si Si O Si Si Si O O O Si O O O Si O O Si O Si Si O O O O O O O O Si O O O Si Si O Si Si Hf O O Hf Hf O Hf O O O O O O Hf O Hf O Hf Hf O O Hf Hf O O O O Hf O O Hf O O O O Hf Hf Hf O Hf O O O O O Hf O O O O O Hf O Hf Hf O Hf O O O Hf O Hf O O O O O Hf O O O O O Sr C O Sr C O O O O O Sr C C O Sr O O O", "tags": "10100011001001011011010010101011010110001111011001101101000110010101100012212221222112122222121212221112112111221111212111212122111122222121112111111111111111111111", "positions_angstrom": [[5.802, 7.353, 11.59], [5.356, 6.507, 6.038], [5.634, 1.479, 9.363], [4.18, 5.397, 5.878], [1.628, 4.806, 5.806], [1.114, 8.47, 7.972], [4.776, 2.071, 10.584], [4.579, 3.657, 12.641], [8.049, 5.33, 6.25], [6.78, 2.412, 8.703], [8.18, 2.779, 13.784], [6.089, 2.103, 6.186], [2.906, 4.525, 8.102], [2.753, 1.873, 12.372], [0.042, 10.028, 6.174], [7.643, 4.182, 12.146], [4.726, 6.273, 12.277], [6.75, 5.894, 5.445], [2.866, 5.602, 9.272], [5.601, 8.73, 12.419], [1.043, 8.726, 6.38], [5.467, 7.737, 10.027], [2.514, 9.02, 5.821], [9.442, 9.755, 8.506], [0.386, 1.837, 9.69], [4.476, 9.098, 7.725], [10.233, 8.169, 12.998], [7.927, 3.803, 6.759], [3.251, 9.899, 11.845], [8.487, 1.21, 6.956], [8.435, 5.414, 11.369], [1.616, 0.963, 10.255], [0.017, 8.71, 9.13], [10.033, 5.296, 11.942], [3.513, 2.834, 6.165], [2.06, 0.516, 11.762], [8.107, 0.737, 10.838], [0.571, 7.324, 5.72], [4.574, 1.642, 6.538], [4.758, 7.742, 8.558], [4.353, 2.087, 12.152], [9.351, 1.501, 10.125], [6.718, 0.365, 10.028], [5.129, 0.886, 12.911], [0.358, 5.767, 6.159], [0.652, 3.338, 10.378], [0.526, 9.117, 10.589], [5.62, 6.753, 7.621], [9.351, 6.058, 8.685], [1.439, 5.781, 10.039], [8.708, 5.064, 9.81], [4.083, 9.208, 6.144], [3.883, 4.91, 10.332], [0.917, 4.744, 11.173], [9.804, 0.37, 7.378], [9.637, 7.4, 9.474], [4.896, 7.964, 5.419], [0.142, 5.61, 7.78], [4.504, 1.344, 8.142], [6.961, 9.079, 19.95], [2.174, 4.87, 12.296], [0.369, 1.413, 8.082], [4.37, 0.25, 5.72], [3.836, 4.948, 11.943], [9.456, 5.36, 5.424], [0.704, 0.15, 12.576], [3.315, 7.041, 8.725], [10.251, 9.396, 12.041], [4.484, 9.823, 12.992], [8.207, 6.273, 7.571], [3.06, 4.377, 6.478], [7.349, 2.369, 7.167], [6.526, 3.624, 18.592], [9.888, 5.205, 24.524], [6.391, 8.012, 24.58], [0.956, 9.838, 20.547], [1.141, 9.163, 24.149], [9.89, 10.455, 24.526], [8.139, 3.912, 24.154], [4.993, 10.11, 18.412], [1.14, 7.693, 22.758], [1.138, 5.168, 22.566], [2.888, 5.205, 24.52], [5.188, 7.772, 17.124], [1.16, 1.044, 15.59], [2.89, 1.329, 23.05], [0.253, 5.806, 18.424], [8.142, 9.162, 24.153], [6.387, 2.762, 24.581], [6.389, 1.326, 23.055], [1.139, 3.913, 24.148], [8.137, 2.441, 22.767], [4.809, 2.338, 19.324], [2.89, 6.579, 23.05], [8.496, 3.957, 20.81], [4.648, 10.418, 22.568], [7.538, 1.995, 11.794], [2.891, 8.015, 24.576], [4.645, 5.169, 22.568], [4.64, 3.913, 24.151], [2.924, 1.642, 20.924], [6.434, 3.729, 20.964], [1.375, 2.321, 19.631], [8.14, 7.692, 22.764], [6.748, 8.676, 15.86], [8.05, 2.438, 19.55], [8.139, 5.166, 22.57], [3.496, 4.142, 17.822], [8.14, 7.402, 20.228], [8.212, 0.363, 20.16], [4.642, 7.693, 22.762], [9.887, 1.327, 23.053], [1.2, 0.428, 18.967], [8.024, 7.498, 18.17], [9.82, 6.356, 20.99], [6.476, 6.726, 21.032], [8.139, 10.416, 22.571], [8.993, 5.794, 17.498], [6.389, 5.203, 24.527], [8.063, 0.17, 18.182], [5.197, 3.626, 16.957], [2.591, 4.082, 19.92], [1.138, 10.418, 22.566], [6.808, 9.244, 17.882], [9.893, 8.014, 24.576], [4.53, 0.402, 20.193], [4.643, 9.163, 24.151], [1.137, 2.442, 22.759], [1.07, 5.535, 20.228], [6.357, 0.906, 20.981], [10.089, 1.074, 20.922], [0.002, 3.704, 20.326], [6.391, 6.576, 23.054], [4.64, 2.443, 22.761], [9.889, 6.578, 23.052], [6.39, 10.453, 24.529], [2.891, 10.455, 24.519], [0.515, 3.186, 14.983], [2.888, 2.765, 24.574], [7.82, 4.17, 17.17], [4.496, 3.725, 20.829], [3.003, 9.453, 20.374], [9.89, 2.764, 24.578], [7.975, 5.229, 19.428], [5.816, 6.726, 15.233], [3.945, 9.539, 14.44], [0.528, 6.453, 14.32], [7.865, 2.933, 12.622], [2.582, 5.224, 16.155], [6.809, 4.56, 15.082], [2.501, 6.345, 16.808], [2.076, 2.75, 17.831], [2.626, 6.556, 20.96], [7.335, 6.618, 11.618], [2.045, 7.399, 16.3], [4.956, 4.914, 19.22], [4.481, 7.415, 19.773], [0.836, 2.114, 15.297], [5.907, 7.687, 16.011], [9.623, 9.023, 20.312], [3.194, 9.658, 16.598], [8.738, 10.007, 11.66], [9.154, 5.972, 15.608], [2.946, 6.264, 18.031]]}, "structure_after_r2SCAN": {"cell_angstrom": [10.5, 10.5, 30.0], "elements": "Si Si Si O O O O O Si O O O O O O O O O Si O Si O O O Si O O O O O Si O Si O O Si Si O Si Si Si O O O Si O O O Si O O Si O Si Si O O O O O O O O Si O O O Si Si O Si Si Hf O O Hf Hf O Hf O O O O O O Hf O Hf O Hf Hf O O Hf Hf O O O O Hf O O Hf O O O O Hf Hf Hf O Hf O O O O O Hf O O O O O Hf O Hf Hf O Hf O O O Hf O Hf O O O O O Hf O O O O O Sr C O Sr C O O O O O Sr C C O Sr O O O", "tags": "10100011001001011011010010101011010110001111011001101101000110010101100012212221222112122222121212221112112111221111212111212122111122222121112111111111111111111111", "positions_angstrom": [[5.817, 7.351, 11.583], [5.356, 6.507, 6.038], [5.639, 1.465, 9.355], [4.18, 5.397, 5.878], [1.628, 4.806, 5.806], [1.114, 8.47, 7.972], [4.782, 2.049, 10.575], [4.608, 3.642, 12.622], [8.049, 5.33, 6.25], [6.78, 2.412, 8.703], [8.38, 2.691, 13.625], [6.089, 2.103, 6.186], [2.906, 4.525, 8.102], [2.77, 1.864, 12.36], [0.042, 10.028, 6.174], [7.675, 4.162, 12.106], [4.746, 6.258, 12.244], [6.75, 5.894, 5.445], [2.88, 5.597, 9.274], [5.608, 8.725, 12.401], [1.043, 8.726, 6.38], [5.477, 7.734, 10.016], [2.514, 9.02, 5.821], [9.442, 9.755, 8.506], [0.402, 1.83, 9.687], [4.476, 9.098, 7.725], [10.242, 8.182, 12.958], [7.927, 3.803, 6.759], [3.263, 9.892, 11.82], [8.487, 1.21, 6.956], [8.459, 5.417, 11.365], [1.645, 0.963, 10.232], [0.017, 8.71, 9.13], [10.059, 5.294, 11.908], [3.513, 2.834, 6.165], [2.078, 0.509, 11.741], [8.105, 0.717, 10.795], [0.571, 7.324, 5.72], [4.574, 1.642, 6.538], [4.758, 7.742, 8.558], [4.369, 2.068, 12.145], [9.369, 1.492, 10.122], [6.724, 0.333, 9.971], [5.143, 0.868, 12.898], [0.358, 5.767, 6.159], [0.666, 3.332, 10.358], [0.535, 9.134, 10.572], [5.62, 6.753, 7.621], [9.351, 6.058, 8.685], [1.452, 5.776, 10.032], [8.718, 5.06, 9.801], [4.083, 9.208, 6.144], [3.9, 4.892, 10.318], [0.94, 4.728, 11.157], [9.804, 0.37, 7.378], [9.638, 7.401, 9.469], [4.896, 7.964, 5.419], [0.142, 5.61, 7.78], [4.504, 1.344, 8.142], [7.05, 9.047, 19.503], [2.2, 4.853, 12.271], [0.369, 1.413, 8.082], [4.37, 0.25, 5.72], [3.86, 4.933, 11.928], [9.456, 5.36, 5.424], [0.705, 0.175, 12.536], [3.315, 7.041, 8.725], [10.251, 9.416, 12.021], [4.487, 9.808, 12.988], [8.207, 6.273, 7.571], [3.06, 4.377, 6.478], [7.349, 2.369, 7.167], [6.561, 3.521, 18.186], [9.956, 5.157, 24.084], [6.459, 7.964, 24.14], [1.062, 9.802, 20.094], [1.209, 9.115, 23.709], [9.958, 10.407, 24.086], [8.206, 3.864, 23.714], [5.102, 10.173, 17.993], [1.208, 7.645, 22.318], [1.206, 5.12, 22.126], [2.956, 5.157, 24.08], [5.215, 7.696, 16.92], [1.303, 0.847, 15.307], [2.958, 1.281, 22.61], [0.259, 5.696, 17.963], [8.209, 9.114, 23.713], [6.454, 2.714, 24.141], [6.456, 1.278, 22.615], [1.207, 3.865, 23.708], [8.205, 2.393, 22.327], [4.787, 2.317, 18.999], [2.958, 6.531, 22.61], [8.572, 3.951, 20.372], [4.716, 10.37, 22.128], [7.492, 2.002, 11.686], [2.958, 7.967, 24.136], [4.713, 5.121, 22.128], [4.708, 3.864, 23.711], [2.838, 1.413, 20.483], [6.502, 3.701, 20.512], [1.386, 2.227, 19.205], [8.208, 7.644, 22.324], [6.66, 8.522, 15.48], [8.131, 2.401, 19.134], [8.206, 5.118, 22.13], [3.514, 4.053, 17.414], [8.224, 7.376, 19.785], [8.297, 0.333, 19.716], [4.71, 7.645, 22.322], [9.955, 1.278, 22.613], [1.242, 0.341, 18.454], [8.115, 7.472, 17.731], [9.9, 6.292, 20.541], [6.559, 6.688, 20.595], [8.206, 10.368, 22.131], [8.986, 5.713, 17.079], [6.457, 5.155, 24.087], [8.152, 0.137, 17.742], [5.199, 3.474, 16.569], [2.631, 3.954, 19.5], [1.206, 10.37, 22.126], [6.872, 9.234, 17.447], [9.96, 7.966, 24.136], [4.602, 0.399, 19.778], [4.711, 9.115, 23.711], [1.205, 2.394, 22.319], [1.148, 5.467, 19.762], [6.443, 0.866, 20.539], [10.199, 1.042, 20.446], [0.061, 3.66, 19.904], [6.459, 6.528, 22.614], [4.708, 2.395, 22.321], [9.956, 6.53, 22.612], [6.458, 10.405, 24.089], [2.959, 10.407, 24.079], [0.716, 2.979, 14.61], [2.955, 2.717, 24.134], [7.816, 4.079, 16.761], [4.576, 3.853, 20.414], [3.075, 9.359, 19.81], [9.958, 2.716, 24.138], [8.018, 5.188, 18.987], [5.639, 6.577, 15.022], [3.923, 9.53, 14.419], [0.608, 6.426, 14.178], [7.945, 2.892, 12.518], [2.6, 5.26, 15.834], [6.757, 4.51, 14.735], [2.49, 6.334, 16.567], [2.101, 2.679, 17.392], [2.744, 6.422, 20.54], [7.349, 6.612, 11.604], [2.03, 7.413, 16.124], [5.017, 4.882, 18.757], [4.562, 7.389, 19.364], [1.013, 1.922, 14.976], [5.817, 7.567, 15.756], [9.72, 8.981, 19.884], [3.014, 9.746, 16.574], [8.735, 10.006, 11.632], [9.092, 5.866, 15.18], [2.891, 6.172, 17.794]]}, "run_times": ["melt and quench of 2 cells with the learned potential PET-MAD, 64 runs (164 atoms): 3,120 to 6,365 s each on 4 vCPUs (AMD EPYC, Intel Xeon).", "r²SCAN relaxation, 126 runs (164 atoms): 110 to 1,113 s each on 16 vCPUs (AMD EPYC, Intel Xeon).", "HSE06 single point, 4 runs (164 atoms): 417 to 576 s each on 16 vCPUs (AMD EPYC)."]}